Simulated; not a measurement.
{"formula": "VFe2Pd", "space_group": "P4/mmm", "property": "relaxed structure and formation energy", "method": {"name": "r²SCAN", "program": "dft", "known_error": "On magnetic metals in our tests, it missed measured formation enthalpies by 0.08 eV per atom and volumes by 2% on average. Its competing phases and elements may have used any of our builds. Put on one zero, their energies agreed within 0.13 meV per atom in nine of ten, but about one magnetic run in fifty ended in another state."}, "notes": ["A learned potential took the relaxation's first steps, and DFT finished it. No distortion of lower symmetry was looked for, except any that an order of spins or orbitals brings, so the crystal may be unstable against one.", "The hull is built from a list of measured and predicted phases of these elements, in the same method. Most of those were relaxed by a learned potential and then loosely by DFT, which in a few left the potential's cell as it was.", "In our tests the cohesive energies of 22 transition metals missed by 0.4 eV per atom on average, and a compound carries its elements' errors in proportion.", "The states at the Fermi level are averaged over about 0.1 eV.", "The formation energy is relative to bcc V, ferromagnetic bcc Fe and fcc Pd (ferromagnetic in r²SCAN, unlike the real metal; the moments lower that metal by about 10 meV per Pd atom).", "Our list of phases has no other structure of this formula, so none was compared.", "r²SCAN puts the magnetic metals Cr, Fe and Co too low in energy beside many of their compounds, so one that has been made can seem unstable, most of all where that element is among its competing phases. In our tests, the formation energies of CoSb, Co₂P, Zr₂Co, HfCo₂, FeGe, FeSi and Cr₃Si lay about 0.1 to 0.2 eV per atom above measured ones, but those of Pt's alloys with Cr or Fe (CrPt₃, FePt, FePt₃ and Fe₃Pt) lay about as far below.", "r²SCAN can give a metal moments that are too large, or that the real one lacks, and can choose the wrong order."], "structure": {"cell": {"a": 3.764, "c": 3.705}, "sites": [["V", "1a", 0, 0, 0], ["Fe", "2e", 0, 0.5, 0.5], ["Pd", "1c", 0.5, 0.5, 0]], "relaxed_in": "r²SCAN", "before_relaxation": {"source": "a calculated one from the Alexandria database", "space_group": "P4/mmm", "cell": {"a": 3.746, "c": 3.689}, "sites": [["V", "1a", 0, 0, 0], ["Fe", "2e", 0, 0.5, 0.5], ["Pd", "1c", 0.5, 0.5, 0]]}}, "values": {"formation_energy_eV_per_atom": -0.117, "energy_above_hull_meV_per_atom": 64, "cohesive_energy_eV_per_atom": 4.64, "band_gap_eV": 0.0, "states_at_fermi_level_per_eV_per_atom": 0.56, "unenhanced_sommerfeld_coefficient_mJ_per_K2_per_mol_of_atoms": 1.31, "density_g_per_cm3": 8.51, "volume_Å3_per_atom": 13.12, "magnetic_order": "ferrimagnetic", "kind_of_order_is_decided_in_this_method": true, "net_moment_μB_per_formula_unit": 2.79, "dimensions_of_bonding": 3, "is_polar": false, "nearest_neighbours_Å": {"Fe–Pd": 2.64, "V–Fe": 2.64}, "neighbours": {"V": "8 Fe at 2.64 Å and 4 Pd at 2.66 Å [cuboctahedron]", "Fe": "4 V at 2.64 Å, 4 Pd at 2.64 Å and 4 Fe at 2.66 Å [cuboctahedron]", "Pd": "8 Fe at 2.64 Å and 4 V at 2.66 Å [cuboctahedron]"}, "shortest_distances_of_other_pairs_Å": {"V–V": 3.7, "Pd–Pd": 3.7}, "lowest_mixture_of_other_formulas": [{"formula": "VFe3", "space_group": "Immm", "share_of_atoms": 0.375, "formation_energy_eV_per_atom": -0.115, "structure_is_from": "our own calculations"}, {"formula": "VPd2", "space_group": "Immm", "share_of_atoms": 0.375, "formation_energy_eV_per_atom": -0.314, "structure_is_from": "the Materials Project"}, {"formula": "VFe7", "space_group": "I4/mmm", "share_of_atoms": 0.25, "formation_energy_eV_per_atom": -0.08, "structure_is_from": "our own calculations"}], "energy_above_that_mixture_meV_per_atom": 64}, "run_times": {"relaxation_and_ground_state": ["The learned potential PET-OMat, first guess at the structure, which DFT may not use (4 atoms): 12 s on 4 vCPUs (AMD EPYC).", "r²SCAN single point (4 atoms, 180 k-points, spin-polarised): 10 s on 4 vCPUs (AMD EPYC).", "r²SCAN relaxation (4 atoms, 686 k-points, spin-polarised, 6 steps): 15 s on 4 vCPUs (AMD EPYC).", "r²SCAN relaxation, 3 runs (spin-polarised): from 13 s (8 atoms, 7×7×7 k-mesh, 2 steps) to 26 s (8 atoms, 7×7×7 k-mesh, 13 steps) on 16 vCPUs (AMD EPYC), summing to 62 s.", "r²SCAN single point, 9 runs (light settings): from 7 s (4 atoms, 864 k-points) to 41 s (8 atoms, 432 k-points, spin-polarised) on 4 vCPUs (AMD EPYC), summing to 3.0 min.", "r²SCAN single point, 2 runs (8 atoms, spin-polarised): 9 s (432 k-points, light settings) and 15 s (900 k-points) on 16 vCPUs (AMD EPYC).", "r²SCAN single point with band energies (4 atoms, 3,888 k-points, bands at 356 k-points, spin-polarised): 12 s on 16 vCPUs (AMD EPYC).", "Together these used 41 vCPU-minutes."]}}